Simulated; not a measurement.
{"formula": "Sr2Pd3PtGa4", "space_group": "P-4m2", "property": "relaxed structure and formation energy", "method": {"name": "r²SCAN", "program": "dft", "known_error": "On alloys and other crystals with few anions or none in our tests, it missed measured formation enthalpies by 0.05 eV per atom and volumes by 1.5% on average. Its competing phases and elements may have used any of our builds. Put on one zero, their energies agreed within 0.13 meV per atom in nine of ten, but about one magnetic run in fifty ended in another state."}, "notes": ["A learned potential took the relaxation's first steps, and DFT finished it. No distortion of lower symmetry was looked for, except any that an order of spins or orbitals brings, so the crystal may be unstable against one.", "The values with spin–orbit coupling rest on a further run, with no atom moved. All the others leave it out.", "The hull is built from a list of measured and predicted phases of these elements, in the same method. Most of those were relaxed by a learned potential and then loosely by DFT, which in a few left the potential's cell as it was.", "In our tests the cohesive energies of 22 transition metals missed by 0.4 eV per atom on average, and a compound carries its elements' errors in proportion.", "The states at the Fermi level are averaged over about 0.1 eV.", "A label such as Pd1 counts that element's sites, in the structure's order.", "The formation energy is relative to fcc Sr (ferromagnetic in r²SCAN, unlike the real metal; the moments lower that metal by about 8 meV per Sr atom), fcc Pd (ferromagnetic in r²SCAN, unlike the real metal; the moments lower that metal by about 10 meV per Pd atom), fcc Pt and α-Ga.", "Our list of phases has no other structure of this formula, so none was compared."], "values": {"formation_energy_eV_per_atom": -0.791, "energy_above_hull_meV_per_atom": 32, "cohesive_energy_eV_per_atom": 4.08, "band_gap_eV": 0.0, "states_at_fermi_level_per_eV_per_atom": 0.49, "unenhanced_sommerfeld_coefficient_mJ_per_K2_per_mol_of_atoms": 1.16, "density_g_per_cm3": 8.08, "volume_Å3_per_atom": 19.91, "magnetic_order": "none", "formation_energy_with_spin_orbit_eV_per_atom": -0.781, "band_gap_with_spin_orbit_eV": 0.0, "states_at_fermi_level_with_spin_orbit_per_eV_per_atom": 0.5, "dimensions_of_bonding": 3, "is_polar": false, "nearest_neighbours_Å": {"Pd–Ga": 2.53, "Pt–Ga": 2.53, "Sr–Pd": 3.32}, "neighbours": {"Sr": "6 Pd (2 at 3.32 and 4 at 3.40 Å), 2 Pt at 3.32 Å and 8 Ga at 3.39 Å", "Pd1": "4 Ga at 2.53 Å, 4 Pt at 3.14 Å and 4 Sr at 3.32 Å", "Pd2": "5 Ga (1 at 2.54 and 4 at 2.57 Å) and 4 Sr at 3.40 Å", "Pt": "4 Ga at 2.53 Å, 4 Pd at 3.14 Å and 4 Sr at 3.32 Å", "Ga1 and Ga2": "4 Pd at 2.57 Å, 4 Ga at 3.14 Å and 4 Sr at 3.39 Å", "Ga3": "3 Pd (2 at 2.53 and 1 at 2.54 Å), 2 Pt at 2.53 Å and 4 Sr at 3.39 Å"}, "lowest_mixture_of_other_formulas": [{"formula": "SrPdPtGa2", "space_group": "P4/nmm", "share_of_atoms": 0.5, "formation_energy_eV_per_atom": -0.874, "structure_is_from": "OQMD"}, {"formula": "SrPd3Ga2", "space_group": "P6/mmm", "share_of_atoms": 0.4, "formation_energy_eV_per_atom": -0.812, "structure_is_from": "OQMD"}, {"formula": "SrGa2", "space_group": "P6/mmm", "share_of_atoms": 0.1, "formation_energy_eV_per_atom": -0.602, "structure_is_from": "the Materials Project"}], "energy_above_that_mixture_meV_per_atom": 32}, "structure": {"cell": {"a": 4.448, "c": 10.064}, "sites": [["Sr", "2g", 0, 0.5, 0.2454], ["Pd", "1a", 0, 0, 0], ["Pd", "2g", 0, 0.5, 0.6272], ["Pt", "1b", 0.5, 0.5, 0], ["Ga", "1c", 0.5, 0.5, 0.5], ["Ga", "1d", 0, 0, 0.5], ["Ga", "2g", 0, 0.5, 0.8795]], "relaxed_in": "r²SCAN", "before_relaxation": {"source": "a calculated one from the Alexandria database", "space_group": "P-4m2", "cell": {"a": 4.454, "c": 10.301}, "sites": [["Sr", "2g", 0, 0.5, 0.2449], ["Pd", "1a", 0, 0, 0], ["Pd", "2g", 0, 0.5, 0.6289], ["Pt", "1b", 0.5, 0.5, 0], ["Ga", "1c", 0.5, 0.5, 0.5], ["Ga", "1d", 0, 0, 0.5], ["Ga", "2g", 0, 0.5, 0.878]]}}, "notes_on_the_results": {"notes": ["No lower state came from starting with parallel spins."]}, "run_times": {"relaxation_and_ground_state": ["The learned potential PET-MAD, first guess at the structure, which DFT may not use (10 atoms): 18 s on 4 vCPUs (AMD EPYC).", "r²SCAN single point, 5 runs (10 atoms): from 18 s (192 k-points, light settings) to 31 s (432 k-points) on 4 vCPUs (AMD EPYC), summing to 2.1 min.", "r²SCAN relaxation, 2 runs (10 atoms, 5 steps): 12 s (196 k-points) and 18 s (432 k-points) on 16 vCPUs (AMD EPYC).", "r²SCAN single point with band energies (10 atoms, 256 k-points, bands at 115 k-points): 17 s on 16 vCPUs (AMD EPYC).", "r²SCAN single point with density of states (10 atoms, 147 k-points, 1,176-point k-mesh for the density of states): 9 s on 16 vCPUs (AMD EPYC).", "r²SCAN+SOC single point with density of states (10 atoms, 147 k-points, 1,176-point k-mesh for the density of states): 50 s on 16 vCPUs (AMD EPYC).", "Together these used 38 vCPU-minutes."]}}